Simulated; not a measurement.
{"formula": "Sc4InGaC2", "space_group": "P-6m2", "property": "plasma frequency and Fermi velocity", "method": {"name": "r²SCAN", "program": "The DFT code and BoltzTraP2 26.3.1", "known_error": "In our tests on 28 metals, its plasma frequencies missed the measured ones by 13% in the median and were mostly too high, most of all in the magnets Fe and FeSn, at 1.7 and 2.6 times the measured."}, "notes": ["BoltzTraP2 interpolated the bands from 5470 irreducible k-points. The sums over the Fermi surface are at 300 K, without spin–orbit coupling. The plasma frequency is Drude's, unscreened. All electrons are taken to have one mean free path λ, which isn't calculated. Correlations that make electrons heavier are left out."], "values": {"plasma_frequency_eV": 4.07, "rms_fermi_velocity_1e5_m_per_s": 5.67, "resistivity_times_mean_free_path_1e-16_ohm_m2": 23.0, "lowest_plasma_frequency_eV": 0.38, "highest_plasma_frequency_eV": 4.98, "resistivity_times_mean_free_path_along_best_axis_1e-16_ohm_m2": 15.4, "resistivity_times_mean_free_path_along_worst_axis_1e-16_ohm_m2": null}, "structure": {"cell": {"a": 3.322, "c": 14.976}, "sites": [["Sc", "2g", 0, 0, 0.3416], ["Sc", "2h", "1/3", "2/3", 0.1773], ["In", "1a", 0, 0, 0], ["Ga", "1d", "1/3", "2/3", 0.5], ["C", "2i", "2/3", "1/3", 0.2574]], "relaxed_in": "r²SCAN", "starting_structure": "a calculated one from the Open Quantum Materials Database"}, "ground_state": {"method": "r²SCAN", "program": "dft", "energy_above_hull_meV_per_atom": 52, "magnetic_order": "none"}, "notes_on_the_results": {"notes": ["The plasma frequency is 4.98 eV in the ab plane and 0.38 along c, with a root mean square of 4.07. On their own k-mesh, these sums have 0.35 states per eV and atom at the Fermi level.", "The resistivity times λ is 15.4 × 10⁻¹⁶ Ω m² in the ab plane and 1300 along c, with a harmonic mean of 23.0. A product of over 999 isn't given as a value, since it is only rough, and the k-mesh's noise can make it far too low."]}, "run_times": {"this_property": ["r²SCAN single point with band energies, 2 runs (8 atoms, 432 k-points): 17 s (bands at 72 k-points) and 24 s (bands at 132 k-points) on 4 vCPUs (AMD EPYC).", "r²SCAN single point with band energies, 11 runs (8 atoms, 432 k-points): from 10 s (bands at 320 k-points) to 36 s (bands at 1,960 k-points) on 16 vCPUs (AMD EPYC), summing to 3.4 min.", "BoltzTraP2, band interpolation and Boltzmann transport, 5 runs (8 atoms, 6 bands): from 6 s (72 irreducible k-points) to 30 s (1,960 irreducible k-points) on 4 vCPUs (AMD EPYC), summing to 58 s.", "BoltzTraP2, band interpolation and Boltzmann transport (8 atoms, 6 bands, 5,470 irreducible k-points): 2.8 min on 32 vCPUs (Intel Xeon).", "Together these used 2.5 vCPU-hours."]}}